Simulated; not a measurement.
{"material": "amorphous InPO₄ on GaN", "family": "amorphous insulators on GaN and silicon carbide", "design": {"channel": "GaN", "host": "P", "guest": "In", "share": 0.5, "nitrogen": 0}, "what": "one cell of amorphous InPO₄", "formula": "In19O76P19", "method": "Quenched from the melt with the learned potential PET-MAD, which also gave the vibrations, and relaxed with its cell in r²SCAN (our DFT code). The gap with vibrations is from one snapshot, so its difference from the gap at rest is noisy. A gap is at Γ. It passes over one filled level for every 20 anions, and up to as many empty ones that are spread over fewer than ten atoms. The optical permittivity is from r²SCAN in VASP.", "check_against_measurements": {"summary": "Barriers for holes were compared with 18 photoemission values from three groups, mostly of simple oxides on GaN. A change of insulator within one group's values was 0.63 eV off, against 1.03 eV for predicting no change, but among the metal oxides alone it was hardly better than predicting no change. Barriers for electrons failed the same check (1.6 eV off, no better than no change), and oxynitrides, the interface's own dipole and the other properties are unchecked.", "properties": {"barrier for holes": {"bar": "missed, with an error in a change of 0.63 eV, where 0.5 was allowed and predicting no change gives 1.03", "least_change_taken_as_resolved": "0.65 eV"}}, "failed": {"barrier for electrons": "an error in a change of 1.63 eV, against a bar of 0.50 and 1.60 for predicting no change"}}, "known_limit": "Against 12 measured cases on GaN and SiC, ten of this method's conduction edges were within about 0.8 eV, as often high as low. MgO's was about 3 eV too low, and that of an oxide of Al and Ti 1.5 eV too high. So a change in the barrier for electrons between insulators was no better than predicting none.", "caveats": ["By our own rule, a cell is partly crystallised if its cations' strongest Bragg peak is over half a perfect crystal's. Glassy ones have 0.15 to 0.4 of it, and some lie between.", "The hybrid's gaps of these glasses can miss those of real films by about 2 eV either way. Silica's is 9.9 eV against a measured 8.9 (Afanas'ev and Stesmans, 2000), and MgO's barriers on GaN are 2.3 eV for holes and 0.1 for electrons, against a measured 1.2 and 2.8 (Supardan and colleagues, 2019)."], "quench_ps": 14.4, "partly_crystallised": false, "density_g_cm3": 3.883, "optical_permittivity_zz": 2.657, "gap_ev": {"r2scan": 2.975, "hse06": 4.086, "dielectric_dependent_pbe0": 6.09, "dielectric_dependent_pbe0_with_vibrations": 5.936}, "cations": {"In": {"anions_around": 5.211, "median_bond_angstrom": 2.129}, "P": {"anions_around": 4.0, "median_bond_angstrom": 1.532}}, "largest_force_left_ev_angstrom": 0.027, "structure_from_learned_potential": {"lattice_angstrom": [[11.979, 0.0, 0.0], [0.0, 11.979, 0.0], [0.0, 0.0, 11.979]], "sites_fractional": [["In", 0.0377, 0.8302, 0.145], ["O", 0.9429, 0.6645, 0.7657], ["O", 0.9731, 0.4053, 0.916], ["O", 0.2986, 0.5164, 0.2504], ["O", 0.156, 0.3635, 0.2867], ["O", 0.1741, 0.7126, 0.0579], ["In", 0.6923, 0.1805, 0.0722], ["In", 0.5986, 0.9576, 0.2412], ["O", 0.5395, 0.6728, 0.9381], ["P", 0.8388, 0.2123, 0.3043], ["O", 0.4637, 0.203, 0.8792], ["O", 0.5285, 0.8288, 0.3398], ["P", 0.7465, 0.8593, 0.694], ["O", 0.7901, 0.0584, 0.5634], ["O", 0.7047, 0.8666, 0.5679], ["O", 0.6906, 0.8392, 0.1633], ["O", 0.5816, 0.3325, 0.0414], ["P", 0.9216, 0.6021, 0.2344], ["O", 0.9436, 0.897, 0.0088], ["O", 0.4492, 0.3595, 0.7365], ["P", 0.2627, 0.986, 0.0826], ["In", 0.4706, 0.449, 0.1685], ["O", 0.5399, 0.6236, 0.2894], ["O", 0.6589, 0.0019, 0.4072], ["In", 0.6827, 0.6781, 0.194], ["P", 0.3901, 0.2876, 0.8229], ["O", 0.5734, 0.3681, 0.282], ["O", 0.7322, 0.17, 0.2489], ["O", 0.4308, 0.5221, 0.5337], ["O", 0.8709, 0.8797, 0.6963], ["O", 0.3861, 0.2968, 0.1748], ["O", 0.7547, 0.9304, 0.9369], ["O", 0.8371, 0.0759, 0.0663], ["O", 0.8473, 0.9135, 0.4221], ["P", 0.1834, 0.0025, 0.6948], ["P", 0.7462, 0.9689, 0.4885], ["O", 0.4565, 0.0665, 0.3126], ["O", 0.9763, 0.506, 0.1716], ["O", 0.5468, 0.6095, 0.6815], ["In", 0.0409, 0.5879, 0.4931], ["In", 0.9229, 0.3555, 0.7648], ["O", 0.3625, 0.7057, 0.3719], ["P", 0.6631, 0.9979, 0.8723], ["O", 0.1603, 0.128, 0.6358], ["O", 0.3112, 0.9511, 0.4079], ["O", 0.9271, 0.2537, 0.2251], ["P", 0.8967, 0.5827, 0.6786], ["In", 0.3973, 0.3579, 0.5655], ["O", 0.1131, 0.2885, 0.7687], ["O", 0.6763, 0.1208, 0.8942], ["In", 0.9531, 0.3604, 0.0881], ["In", 0.0474, 0.7908, 0.7146], ["P", 0.4305, 0.6525, 0.0001], ["P", 0.3328, 0.0267, 0.3118], ["O", 0.3321, 0.6891, 0.9174], ["In", 0.4555, 0.2444, 0.3241], ["O", 0.2593, 0.1303, 0.305], ["O", 0.8802, 0.6371, 0.5646], ["P", 0.1976, 0.2422, 0.6862], ["P", 0.1988, 0.6836, 0.9337], ["In", 0.174, 0.8528, 0.4485], ["O", 0.7783, 0.3495, 0.0605], ["P", 0.9442, 0.9872, 0.363], ["O", 0.9171, 0.7062, 0.1585], ["O", 0.7048, 0.7595, 0.753], ["O", 0.2875, 0.1121, 0.0658], ["O", 0.3166, 0.3522, 0.9026], ["O", 0.153, 0.7909, 0.2814], ["O", 0.8799, 0.23, 0.6721], ["O", 0.9871, 0.4888, 0.6538], ["O", 0.2405, 0.0152, 0.8019], ["O", 0.5397, 0.6901, 0.49], ["O", 0.1414, 0.9626, 0.0912], ["O", 0.6941, 0.9721, 0.7439], ["O", 0.5633, 0.0703, 0.1086], ["O", 0.3366, 0.9263, 0.9999], ["P", 0.4889, 0.7139, 0.3677], ["O", 0.549, 0.9498, 0.8886], ["O", 0.99, 0.6291, 0.3381], ["P", 0.5412, 0.5769, 0.5601], ["O", 0.0448, 0.9781, 0.4373], ["O", 0.7962, 0.5214, 0.7303], ["O", 0.3082, 0.2107, 0.7479], ["O", 0.15, 0.7694, 0.8552], ["O", 0.7994, 0.5757, 0.2678], ["O", 0.1044, 0.7358, 0.5588], ["O", 0.8986, 0.1107, 0.3706], ["O", 0.2302, 0.9252, 0.6077], ["O", 0.5227, 0.2677, 0.4869], ["O", 0.334, 0.3687, 0.3947], ["O", 0.1646, 0.5657, 0.9048], ["O", 0.3207, 0.9534, 0.2016], ["In", 0.4474, 0.0628, 0.9764], ["In", 0.2758, 0.6916, 0.2158], ["O", 0.9119, 0.0575, 0.8738], ["O", 0.9527, 0.9492, 0.246], ["O", 0.6433, 0.5081, 0.525], ["O", 0.6442, 0.52, 0.1047], ["In", 0.6582, 0.3668, 0.4292], ["O", 0.6885, 0.4632, 0.9082], ["In", 0.1493, 0.3953, 0.916], ["In", 0.9062, 0.0681, 0.701], ["P", 0.6733, 0.4212, 0.027], ["In", 0.223, 0.2471, 0.1714], ["O", 0.4104, 0.5291, 0.0277], ["O", 0.1132, 0.3022, 0.0561], ["O", 0.056, 0.9679, 0.7053], ["O", 0.1861, 0.514, 0.4324], ["In", 0.6501, 0.6021, 0.815], ["O", 0.811, 0.2956, 0.398], ["O", 0.4175, 0.72, 0.1083], ["P", 0.2393, 0.4411, 0.3424], ["P", 0.8719, 0.9936, 0.9761], ["O", 0.2273, 0.3235, 0.5952]]}, "structure_after_r2scan": {"lattice_angstrom": [[12.442, 0.855, 0.497], [0.855, 11.988, -0.123], [0.497, -0.123, 11.506]], "sites_fractional": [["In", 0.0491, 0.8332, 0.1442], ["O", 0.9408, 0.646, 0.7508], ["O", 0.9771, 0.3972, 0.8893], ["O", 0.328, 0.5127, 0.2311], ["O", 0.178, 0.3932, 0.2684], ["O", 0.1697, 0.6697, 0.0614], ["In", 0.6997, 0.2014, 0.1063], ["In", 0.5748, 0.9533, 0.2855], ["O", 0.529, 0.6758, 0.9116], ["P", 0.8575, 0.2447, 0.3176], ["O", 0.4728, 0.1767, 0.8803], ["O", 0.5021, 0.8443, 0.4005], ["P", 0.7552, 0.8716, 0.6998], ["O", 0.7749, 0.0824, 0.5741], ["O", 0.7219, 0.8892, 0.5703], ["O", 0.6377, 0.8403, 0.1631], ["O", 0.5987, 0.3485, 0.0012], ["P", 0.9019, 0.626, 0.2072], ["O", 0.9804, 0.9212, 0.0043], ["O", 0.4241, 0.3222, 0.7318], ["P", 0.2549, 0.9824, 0.1034], ["In", 0.4567, 0.4109, 0.1157], ["O", 0.5211, 0.6463, 0.3076], ["O", 0.6437, 0.0224, 0.4268], ["In", 0.6471, 0.6771, 0.1862], ["P", 0.3836, 0.2495, 0.8268], ["O", 0.5681, 0.3397, 0.2339], ["O", 0.7556, 0.2006, 0.277], ["O", 0.404, 0.5076, 0.5672], ["O", 0.8761, 0.8799, 0.6973], ["O", 0.3873, 0.2518, 0.1365], ["O", 0.7897, 0.9381, 0.9525], ["O", 0.8493, 0.0929, 0.076], ["O", 0.8409, 0.9582, 0.3984], ["P", 0.1915, 0.9574, 0.727], ["P", 0.7411, 0.998, 0.494], ["O", 0.4166, 0.062, 0.3368], ["O", 0.9115, 0.5532, 0.0944], ["O", 0.5394, 0.5773, 0.6895], ["In", 0.0514, 0.6419, 0.4227], ["In", 0.9586, 0.3377, 0.7288], ["O", 0.3388, 0.7453, 0.377], ["P", 0.6819, 0.0019, 0.9098], ["O", 0.1754, 0.0846, 0.6645], ["O", 0.2532, 0.9978, 0.4479], ["O", 0.9365, 0.2777, 0.2232], ["P", 0.9087, 0.5768, 0.647], ["In", 0.3963, 0.3383, 0.5568], ["O", 0.1444, 0.2859, 0.7397], ["O", 0.6746, 0.126, 0.9378], ["In", 0.9409, 0.3811, 0.0725], ["In", 0.0381, 0.767, 0.7214], ["P", 0.4268, 0.6464, 0.9754], ["P", 0.2929, 0.052, 0.3401], ["O", 0.3233, 0.6916, 0.9065], ["In", 0.4648, 0.2225, 0.2997], ["O", 0.2334, 0.1659, 0.3178], ["O", 0.9086, 0.6454, 0.5362], ["P", 0.2273, 0.1922, 0.6801], ["P", 0.2015, 0.6613, 0.9281], ["In", 0.1937, 0.8471, 0.4706], ["O", 0.777, 0.3547, 0.0604], ["P", 0.9526, 0.0124, 0.3822], ["O", 0.9201, 0.7466, 0.1777], ["O", 0.7131, 0.7709, 0.7472], ["O", 0.182, 0.0928, 0.0959], ["O", 0.3033, 0.3139, 0.9187], ["O", 0.1335, 0.763, 0.3043], ["O", 0.9337, 0.21, 0.6357], ["O", 0.9926, 0.4697, 0.6253], ["O", 0.2283, 0.9711, 0.8424], ["O", 0.4757, 0.6851, 0.5228], ["O", 0.2035, 0.8776, 0.0848], ["O", 0.6967, 0.9817, 0.7702], ["O", 0.5747, 0.1032, 0.1765], ["O", 0.3665, 0.9806, 0.0407], ["P", 0.4618, 0.7325, 0.3966], ["O", 0.5829, 0.9539, 0.9537], ["O", 0.9859, 0.5728, 0.2871], ["P", 0.5074, 0.5605, 0.568], ["O", 0.0131, 0.9829, 0.4885], ["O", 0.7975, 0.5396, 0.6818], ["O", 0.3187, 0.1603, 0.7647], ["O", 0.1305, 0.7473, 0.8645], ["O", 0.7863, 0.6282, 0.2669], ["O", 0.1025, 0.7393, 0.5517], ["O", 0.921, 0.1442, 0.3858], ["O", 0.2559, 0.8756, 0.637], ["O", 0.5302, 0.2558, 0.4588], ["O", 0.3445, 0.3654, 0.3805], ["O", 0.2029, 0.5439, 0.8772], ["O", 0.2816, 0.9644, 0.2392], ["In", 0.4749, 0.0941, 0.0346], ["In", 0.2753, 0.6915, 0.2098], ["O", 0.91, 0.0708, 0.8623], ["O", 0.0065, 0.9733, 0.2662], ["O", 0.6012, 0.5013, 0.4871], ["O", 0.6297, 0.5263, 0.1006], ["In", 0.6434, 0.3537, 0.3914], ["O", 0.7175, 0.4816, 0.8966], ["In", 0.1448, 0.3941, 0.897], ["In", 0.9312, 0.0517, 0.6753], ["P", 0.6809, 0.4336, 0.0108], ["In", 0.2106, 0.2509, 0.159], ["O", 0.4204, 0.5208, 0.9858], ["O", 0.1055, 0.3364, 0.0582], ["O", 0.0692, 0.937, 0.7211], ["O", 0.2044, 0.5395, 0.4164], ["In", 0.6611, 0.6113, 0.787], ["O", 0.8107, 0.3381, 0.4071], ["O", 0.4101, 0.7049, 0.0971], ["P", 0.2588, 0.4512, 0.3273], ["P", 0.8911, 0.0109, 0.9752], ["O", 0.278, 0.2288, 0.5663]]}, "run_times": ["r²SCAN and HSE06 on the channel's crystal in our DFT code (4 atoms): 11 s on 16 vCPUs (Intel Xeon).", "melt, quench and vibrations of the glass with PET-MAD, 6 runs (114 atoms): 2,423 to 3,246 s each on 4 vCPUs (AMD EPYC).", "r²SCAN relaxation of the glass in our DFT code, 6 runs (114 atoms): 296 to 1,104 s each on 16 vCPUs (AMD EPYC, Intel Xeon).", "levels of the glass in our DFT code, once with HSE06 and twice with dielectric-dependent PBE0, 6 runs (114 atoms): 406 to 726 s each on 16 vCPUs (AMD EPYC, Intel Xeon).", "melt and quench of the insulator on the channel with PET-MAD, 10 runs (297 atoms): 1,198 to 2,196 s each on 16 vCPUs (AMD EPYC).", "r²SCAN relaxation of the stack in our DFT code, 10 runs (387 atoms): 437 to 771 s each on 16 vCPUs (AMD EPYC)."]}